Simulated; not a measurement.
{"formula": "Nb3Sb2Te5", "space_group": "I-43m", "property": "point defect", "of": {"defect": "interstitial H"}, "method": {"name": "DD-RSH-CAM supercell at one k-point, with the atoms held where r²SCAN left them after a search in PBEsol, and corrected for its size", "program": "VASP 6.6.1, with our DFT code for the band gap and the permittivities, and pydefect 0.10.1 for the correction", "known_error": "Hydrogen's levels were 0.13 eV from measured ones on average in eight semiconductors."}, "notes": ["Only its likeliest places were calculated, so a lower one may have been missed. Only the nearest neighbours are listed, so longer bonds may be left out."], "caution": "Some of these results are doubtful; see the notes after them.", "values": {"host_band_gap_eV": 1.1, "stable_charges": [1, 0], "transition_levels": [{"charges": "+1/0", "above_valence_band_eV": null, "below_conduction_band_eV": null}]}, "structure": {"cell": {"a": 9.892}, "sites": [["Nb", "12e", 0.3429, 0, 0], ["Sb", "8c", 0.1659, 0.1659, 0.1659], ["Te", "8c", 0.3368, 0.3368, 0.3368], ["Te", "12d", 0.25, 0.5, 0]], "relaxed_in": "r²SCAN", "starting_structure": "a calculated one from the Materials Project"}, "ground_state": {"method": "r²SCAN", "program": "our DFT code", "energy_above_hull_meV_per_atom": 6, "magnetic_order": "none"}, "notes_on_the_results": {"notes": ["Charges from +1 to −1 were calculated, in a supercell of 60 atoms whose images lie 9.9 Å apart. There, at one mean-value k-point, away from Γ, VASP relaxed 15 defect structures with PBEsol, and then, with r²SCAN, the best at each charge that the defect held. A relaxation stops, often at its first step in the second functional, once it is predicted to gain under 4 meV more in the first or 8 meV in the second, and that gain is counted. One that runs out of steps may have up to 50 meV left. The size correction (after Kumagai and Oba) uses a static permittivity of 24.", "VASP then ran DD-RSH-CAM on two of the defect's structures and on the perfect cell, with the atoms held. Those are the states that were stable in r²SCAN or might become so, and the hybrid hasn't tested any other charge. The valence-band top is the perfect cell's highest level, moved by r²SCAN's step from its k-point to the true top, and the gap of 1.1 eV is DD-RSH-CAM's by our DFT code. These values leave out spin–orbit coupling, which narrows the ground state's gap by 0.08 eV. DD-RSH-CAM's share of exact exchange falls from 100% at short range to 5% at long range, which is the inverse of the crystal's electronic permittivity, and is half way between at 0.4 Å. Where a band edge is made of d levels whose shell isn't full, DD-RSH-CAM's gap can be far too wide: by 1 to 3 eV in the monoxides from MnO to NiO (Liu et al., 2020, J. Phys.: Condens. Matter 32, 015502). In our tests it is 0.7 eV too wide in TiO₂, whose shell is empty, and in LiCoO₂, whose cobalt has no moment, it is 6.5 eV where HSE06 gives 4.2.", "A carrier is widely spread in the hybrid. In so small a cell its exchange with itself and the size correction then make its level too deep, so that isn't settled.", "As the Fermi level rises through the gap, the defect's charge goes from +1 to 0. (+1/0) isn't settled, and came out 0.94 eV above the valence-band top and 0.16 eV below the conduction-band bottom. No negative state was found to be stable in the gap.", "Counting from the valence-band top, the study from r²SCAN's energies, in HSE06's gap of 1.2 eV, has (+1/0) at 1.10 eV. That puts (+1/0) 0.15 eV below HSE06's conduction-band bottom.", "At a charge of +1, it has 1 Nb at 1.84 Å and 1 Sb at 1.84 Å. At a charge of 0, with one unpaired electron and 45% of the atoms' spin on one Nb, it has 1 Nb at 1.75 Å.", "At a charge of 0 a carrier has a wide orbital, which in so small a cell gains up to 0.08 eV too much by exchange with itself, so it may be bound that much less.", "The remaining notes are on the crystal's structure and ground state.", "Without spin–orbit coupling, a narrow gap in r²SCAN of a compound of Sb, Te, Hg or Tl can be too wide as well as too narrow."]}, "run_times": {"this_property": ["Our DFT code, r²SCAN DFPT permittivity and Born charges with their ground state (20 atoms, 4×4×4 k-mesh, further k-points of its own for the field's response): 1.7 min on 16 vCPUs (AMD EPYC).", "Our DFT code, RPA@r²SCAN dielectric matrix at one q-point with its ground state (20 atoms, 1 k-point, 2,019 empty bands, 150 eV screening cutoff): 67 s on 16 vCPUs (AMD EPYC).", "Our DFT code, DD-RSH-CAM single point (20 atoms, 32 k-points): 2.7 min on 16 vCPUs (AMD EPYC).", "Our DFT code, DD-RSH-CAM's screened stand-in single point with band energies (20 atoms, 32 k-points, bands at 4 k-points): 6.0 min on 16 vCPUs (AMD EPYC).", "Our DFT code, HSE06 single point with band energies (20 atoms, 32 k-points, bands at 4 k-points): 3.6 min on 16 vCPUs (AMD EPYC).", "Our DFT code, r²SCAN single point with band energies (20 atoms, 4×4×4 k-mesh, bands at 4 k-points): 28 s on 4 vCPUs (AMD EPYC).", "Our DFT code, r²SCAN DFPT Γ-point phonons, permittivity and Born charges with their ground state (20 atoms, 4×4×4 k-mesh, further k-points of its own for the field's response): 3.5 min on 16 vCPUs (AMD EPYC).", "pydefect, finite-size charge corrections, 16 runs: 2 to 4 s each on 4 vCPUs, summing to 44 s.", "Its runs, timed or not, include those on the perfect crystal, and the semilocal search for the defect's structures."]}}